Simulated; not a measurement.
{"formula": "LiAlSi2O6", "space_group": "C2/c", "property": "surface energy and band edges", "of": {"face": "(1 1 0)", "termination": "O, with AlO at 0.42 Å beneath it as cut"}, "method": {"name": "r²SCAN on a slab, with HSE06 for the band edges that are marked so", "program": "dft", "known_error": "In our tests on ten faces, ionisation energies were on average 0.4 eV off in HSE06 and 0.8 in r²SCAN, and up to 1.1 and 1.7 too low (MgO), and seven faces' affinities 0.3 and 0.4 eV off on average, and up to 0.9 and 1.2; the surface energy is untested."}, "notes": ["The band edges are the crystal's own, and leave out the face's states in the gap.", "The cut breaks 12.5 Al–O (1.95 to 2.00 Å) and 6.3 Li–O (2.08 Å) bonds per nm², for the two new faces together.", "The slab is bare and stoichiometric. A learned potential (PET-OMat) chose its cut and starting positions, from which r²SCAN relaxed it, with its middle held. A reconstruction may have been missed.", "The remaining notes are on the crystal's structure and ground state.", "The gap in r²SCAN is typically 20 to 30% too narrow, by our tests."], "caution": "Some of these results are doubtful; see the notes after them.", "structure": {"cell": {"a": 9.495, "b": 8.388, "c": 5.221, "beta": 110.42}, "sites": [["Li", "4e", 0, 0.2284, 0.25], ["Al", "4e", 0, 0.5929, 0.25], ["Si", "8f", 0.2061, 0.0937, 0.7416], ["O", "8f", 0.1095, 0.4171, 0.1416], ["O", "8f", 0.1348, 0.2673, 0.6997], ["O", "8f", 0.1441, 0.0158, 0.4367]], "relaxed_in": "r²SCAN", "starting_structure": "a measured one from the Crystallography Open Database", "slab": {"atoms": 60, "thickness_A": 18.3, "surface_cell": {"a": 5.22, "b": 6.33, "gamma": 74.8}}}, "values": {"surface_energy_J_per_m2": 0.89, "ionisation_energy_eV": 8.31, "electron_affinity_eV": 1.85, "ionisation_energy_hse06_eV": 9.14, "electron_affinity_hse06_eV": 1.6, "gap_at_face_eV": 5.76, "filled_surface_states_above_valence_top_eV": 0.34, "empty_surface_states_below_conduction_bottom_eV": 0.36, "tensile_surface_stress_averaged_over_directions_N_per_m": 2.6, "outer_atoms_move_out_from_slab_middle_A": {"O": 0.08}}, "ground_state": {"method": "r²SCAN", "program": "dft", "energy_above_hull_meV_per_atom": 7, "magnetic_order": "none"}, "notes_on_the_results": {"notes": ["The gap is wider than any in our tests, so the band edges may be off by more than in those."]}, "run_times": {"this_property": ["The learned potential PET-OMat, first guess at the structure, which DFT may not use (20 atoms): 9 s on 4 vCPUs (Intel Xeon).", "The learned potential PET-OMat, screening and relaxations of candidate slabs, 4 runs: from 3.1 min (at most 128 atoms, 1 face) to 11 min (at most 128 atoms, 13 faces) on 16 vCPUs, summing to 24 min.", "r²SCAN relaxation in a fixed cell, 6 runs (cell with vacuum): from 15 s (40 atoms, 12 k-points, 5 steps) to 95 s (100 atoms, 8 k-points, 9 steps) on 16 vCPUs (Intel Xeon), summing to 3.8 min.", "r²SCAN single point, 8 runs (cell with vacuum): from 7 s (60 atoms, 4 k-points) to 40 s (100 atoms, 12 k-points) on 16 vCPUs, summing to 3.3 min.", "r²SCAN single point, 4 runs: from 8 s (20 atoms, 72 k-points) to 22 s (40 atoms, 6 k-points, cell with vacuum) on 4 vCPUs, summing to 61 s.", "r²SCAN single point with band energies, 3 runs (cell with vacuum): from 39 s (60 atoms, 16 k-points, bands at 29 k-points) to 75 s (100 atoms, 12 k-points, bands at 20 k-points) on 16 vCPUs (Intel Xeon), summing to 3.1 min.", "r²SCAN single point with band energies, 2 runs (20 atoms, bands at 1 k-point): 7 s (30 k-points) and 8 s (36 k-points) on 4 vCPUs (Intel Xeon).", "HSE06 single point with band energies (20 atoms, 30 k-points, bands at 1 k-point): 11 s on 16 vCPUs (Intel Xeon).", "HSE06 single point, 2 runs (cell with vacuum): 32 s (60 atoms, 4 k-points) and 40 s (40 atoms, 6 k-points) on 16 vCPUs (Intel Xeon).", "Together these used 9.5 vCPU-hours.", "These runs were for 4 cuts of its faces together."]}}